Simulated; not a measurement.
{"formula": "YAlB4", "space_group": "Pbam", "property": "relaxed structure and formation energy", "method": {"name": "r²SCAN", "program": "dft", "known_error": "On alloys and other crystals with few anions or none in our tests, it missed measured formation enthalpies by 0.05 eV per atom and volumes by 1.5% on average. Its competing phases and elements may have used any of our builds. Put on one zero, their energies agreed within 0.13 meV per atom in nine of ten, but about one magnetic run in fifty ended in another state."}, "notes": ["A learned potential took the relaxation's first steps, and DFT finished it. No distortion of lower symmetry was looked for, except any that an order of spins or orbitals brings, so the crystal may be unstable against one.", "The hull is built from a list of measured and predicted phases of these elements, in the same method. Most of those were relaxed by a learned potential and then loosely by DFT, which in a few left the potential's cell as it was.", "In our tests the cohesive energies of 22 transition metals missed by 0.4 eV per atom on average, and a compound carries its elements' errors in proportion.", "The states at the Fermi level are averaged over about 0.1 eV.", "A label such as B1 counts that element's sites, in the structure's order.", "The formation energy is relative to hcp Y (ferromagnetic in r²SCAN, unlike the real metal; the moments lower that metal by about 40 meV per Y atom), fcc Al and α-rhombohedral B."], "values": {"formation_energy_eV_per_atom": -0.537, "energy_above_hull_meV_per_atom": 13, "cohesive_energy_eV_per_atom": 5.95, "band_gap_eV": 0.0, "states_at_fermi_level_per_eV_per_atom": 0.12, "unenhanced_sommerfeld_coefficient_mJ_per_K2_per_mol_of_atoms": 0.28, "density_g_per_cm3": 4.32, "volume_Å3_per_atom": 10.2, "magnetic_order": "none", "dimensions_of_bonding": 3, "is_polar": false, "nearest_neighbours_Å": {"B–B": 1.72, "Al–B": 2.29, "Y–B": 2.64}, "neighbours": {"Y": "14 B at 2.64 to 2.76 Å, 4 Al at 3.00 to 3.11 Å and 2 Y at 3.57 Å", "Al": "10 B at 2.29 to 2.38 Å, 1 Al at 2.64 Å and 4 Y at 3.00 to 3.11 Å", "B1": "3 B (1 at 1.76, 1 at 1.77 and 1 at 1.88 Å), 2 Al at 2.35 Å and 4 Y (2 at 2.71 and 2 at 2.76 Å)", "B2": "3 B (1 at 1.72, 1 at 1.75 and 1 at 1.76 Å), 4 Al at 2.38 Å and 2 Y at 2.64 Å", "B3": "3 B (2 at 1.75 and 1 at 1.86 Å), 2 Al at 2.34 Å and 4 Y (2 at 2.74 and 2 at 2.75 Å)", "B4": "3 B (1 at 1.77, 1 at 1.86 and 1 at 1.88 Å), 2 Al at 2.29 Å and 4 Y (2 at 2.73 and 2 at 2.76 Å)"}, "lowest_mixture_of_other_formulas": [{"formula": "YB4", "space_group": "P4/mbm", "share_of_atoms": 0.833, "formation_energy_eV_per_atom": -0.66, "structure_is_from": "the Materials Project"}, {"formula": "Al", "share_of_atoms": 0.167}], "energy_above_that_mixture_meV_per_atom": 13}, "structure": {"cell": {"a": 5.952, "b": 11.533, "c": 3.565}, "sites": [["Y", "4g", 0.1285, 0.1502, 0], ["Al", "4g", 0.1372, 0.4103, 0], ["B", "4h", 0.0266, 0.6922, 0.5], ["B", "4h", 0.1131, 0.5467, 0.5], ["B", "4h", 0.134, 0.9692, 0.5], ["B", "4h", 0.211, 0.8129, 0.5]], "relaxed_in": "r²SCAN", "before_relaxation": {"source": "a calculated one from the Alexandria database", "space_group": "Pbam", "cell": {"a": 5.963, "b": 11.554, "c": 3.571}, "sites": [["Y", "4g", 0.1287, 0.1499, 0], ["Al", "4g", 0.1377, 0.4101, 0], ["B", "4h", 0.0265, 0.6924, 0.5], ["B", "4h", 0.1135, 0.5468, 0.5], ["B", "4h", 0.1341, 0.9691, 0.5], ["B", "4h", 0.2107, 0.8129, 0.5]]}}, "notes_on_the_results": {"notes": ["Another structure of this formula, one built by analogy with a form of LuAlB₄, in space group Cmmm, lies 2 meV per atom above the crystal, which counts as a tie, and has nearly the same volume.", "The relaxed crystal is itself among the listed phases, one built by analogy with a form of HoAlB₄.", "No moments survive from a start with parallel spins."]}, "run_times": {"relaxation_and_ground_state": ["The learned potential PET-MAD, first guess at the structure, which DFT may not use (24 atoms): 14 s on 4 vCPUs (AMD EPYC).", "r²SCAN single point, 2 runs (24 atoms): 8 s (150 k-points, light settings) and 21 s (48 k-points, spin-polarised) on 4 vCPUs.", "r²SCAN single point, 2 runs (24 atoms): 12 s (150 k-points, spin-polarised, light settings) and 16 s (360 k-points) on 16 vCPUs (Intel Xeon).", "r²SCAN relaxation (24 atoms, 160 k-points, 6 steps): 29 s on 16 vCPUs (Intel Xeon).", "r²SCAN single point with band energies (24 atoms, 210 k-points, bands at 179 k-points): 9 s on 16 vCPUs (AMD EPYC).", "Together these used 20 vCPU-minutes."]}}